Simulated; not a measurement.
{"property": "capture of carriers at a defect's level", "host": "rutile TiO₂", "formula": "TiO2", "space_group": "P4_2/mnm", "defect": "an interstitial H", "symbol": "H_i", "level": "(+1/0)", "series": ["Capture at the levels of H_i in rutile TiO₂", "Capture at the (+1/0) level of H_i in rutile TiO₂, alone and with a neighbouring defect", "Capture at the (+1/0) level of interstitials in rutile TiO₂", "Capture at the (+1/0) level of interstitial H, in several hosts"], "method": "Every value is calculated by DFT, and not measured, in our plane-wave PAW DFT code. Each is under its method's name: the screened hybrid HSE06; DD-r²SCAN, which is r²SCAN with a share of 1/ε∞ = 0.143 of unscreened exact exchange; the middle-range hybrid HISS; or plain r²SCAN, whose gap is too narrow. The cell has 144 sites, on r²SCAN's lattice, with one mean-value k-point and smooth cutoffs centred on 510 eV (HSE06 and HISS) and 540 eV (DD-r²SCAN and r²SCAN). Each charge's start came from a search of many sites, shapes and spins in r²SCAN and HSE06, on an earlier build. HSE06 relaxed those starts. To find two states that a downhill path joins, one charge's structure is then given the other charge and relaxed. Each method relaxed both states at those spins, and followed each along the line through the minima, with closed shells kept unpolarised. Lower electronic states were searched for at both minima's structures, and not at the other points. The points take a looser SCF tolerance than the default, which moved a test's energy by under 0.2 meV. Where the carrier leaves its orbital on the defect, the difference of the two curves is extended as a straight line. Levels have Kumagai and Oba's correction (Phys. Rev. B 89, 195205), and count from that method's own band edges. The ions beyond the cell are added, as a second vibration that a point charge displaces, to the relaxation energies, Huang–Rhys factors, light, barriers and cross-sections. Cross-sections follow Alkauskas, Yan and Van de Walle (Phys. Rev. B 90, 075202), on each method's anharmonic curves. All take HSE06's electron–phonon coupling with the bands within 26 meV of the edge, uncorrected for the cell's charge, and a point charge's Sommerfeld factor at HSE06's harmonic mean mass. That analysis is by our own code. There is no spin–orbit coupling, dispersion term, vibrational entropy or narrowing of the gap by vibrations.", "lab_check": {"result": "This kind missed most of the marks that were set before it was compared with measurements. Only its levels passed. The figures are HSE06's, mostly for Si, Ge and GaN, and no gate oxide or silicon nitride was checked.", "levels": "Passed in HSE06 and DD-r²SCAN, and missed in the other two. 55 of 57 were found, and missed by 0.13 eV on average (10% of the gap), and by up to 0.67. DD-r²SCAN's missed by 0.13, HISS's by 0.18 and r²SCAN's by 0.28. Differences within a host missed by 0.14 eV, which is 90% of their mean size, though those over 0.2 eV had the right sign in 93% of pairs. The only three in oxides (Ga₂O₃ and ZnO) were all about 0.4 eV too shallow (34 to 71% of their depth). HSE06's gaps of GaN and AlN are 8% too narrow, and the other hybrids' 5 to 16% too wide. Oxides' gaps may be further off.", "relaxation_energies": "Missed. 20 were too large by 0.17 eV on average (53% of the measured mean), as an offset and not a factor, and the other hybrids' were larger still. In GaN about 0.07 eV of that comes from how the measured ones are defined. Changes within a host were good to 28%, and those over 0.1 eV had the right sign in 96% of pairs. Ten phonon energies were 37% too low, largely as they leave out the ions beyond the cell.", "light": "Missed. All 16 energies were too low, by 0.45 eV on average (17%; DD-r²SCAN's missed by 12% and HISS's by 11%) and by up to 1.3 in ZnO, though changes over 0.2 eV within a host all had the right sign. Ten widths in GaN were within 11% on average, but their order was unreliable.", "cross_sections": "Missed badly. 30 of 44 got a value. The 16 that release under three times their relaxation energy were off by a median factor of 10, and by up to 10⁵. The other 14 were off by a median factor of about 6,000, and by up to 10¹⁰ or more, nearly all too low, as were all 7 at attractive centres.", "barriers": "Missed. The cross-sections' own had a value for only 11, which missed by 0.02 eV on average, or as much as their size. Of the 16 classical barriers on the curves, 8 were under 0.1 eV, and the rest were 0.12 to 2.3 eV. So a high barrier or a small cross-section here doesn't show that the real capture is slow."}, "known_error": "A random sample, of 69 levels of 25 defects, was repeated in HSE06 in a cell about twice as large, at one k-point. In gaps over 2 eV the levels moved by 0.3% of the gap on average, the relaxation energies by 1.5% of their mean and the barriers by 5% of theirs. In narrower gaps those were 1.3%, 7% and 27%, the last mostly in a few cases. Cross-sections typically moved under twofold, but at worst by over 10⁵ (in Ge). By the later, fuller set of those repeats, about one in nine distances between the minima, and one in seven Huang–Rhys factors, moved by 10% or more. Searching 26 crossings in all coordinates changed their barriers by about 20% of their mean, and lowered 5 by over 0.1 eV. In a small cell, VASP's HSE06 repeated 172 sums of the two relaxation energies to 0.3% of their mean in the wider gaps, and to 0.5% in the narrower. In one more it ended in another electronic state, and was 55% higher. A barrier that rests on an extended curve is rough. Searching 61 defects again, with three times the random moves, found a lower state at 7 of their 183 stable charges (4%).", "definitions": "Q is the mass-weighted distance along the straight line from the higher charge's minimum (x = 0) to the lower's (x = 1). A charge's relaxation energy is its energy at the other's structure above its own minimum. Its phonon energy is from the cell's curvature along Q about that minimum, and its Huang–Rhys factor counts the phonons in its relaxation. A barrier on the curves is the least classical energy at which the two states meet, with the carrier at its band's edge. Tunnelling or a crossing off the line can make a real activation energy far lower, and a repulsive centre's field adds to it. Marcus's is (released − λ)²/4λ, for the mean relaxation energy λ, where the two are within twofold. A capture is inverted if it releases more than the final charge's relaxation energy. Light's energies are vertical ones, between the level and that band's edge. They're given where they lie in the gap and both charges keep the carrier on the defect, and don't show that it glows. A width is at half height, for a Gaussian. It takes one vibration along the line for all those in the cell, and so is narrower than they would give wherever soft and stiff ones both take part. A cross-section is for direct capture by many phonons alone, into one final structure, and is the coefficient over √(3kT/m), with the density-of-states mass. It leaves out capture through excited or hydrogen-like states, other vibrations, Auger capture and light, so a real one can be far larger. The carrier is taken to be in its band, though many oxides trap holes by themselves. A host's atom between the sites, with an empty site beside it, has sometimes just swung aside by about 1 Å, with its bonds whole. A small v is a vacancy.", "notes_with_values_in_HSE06_unless_they_name_another_method": ["This host has a very soft polar vibration, so its values depend more than most on the cell and the lattice.", "In this host HSE06 traps a hole with no defect, about 0.23 eV from its band's edge, and an electron about 0.21 eV from its own. So a defect binds one only by as much as its level is deeper than that."], "band_gap_eV": {"HSE06": 3.42, "DD-r²SCAN": 3.47, "HISS": 4.16, "r²SCAN": 2.22}, "level_above_valence_band_eV": {"HSE06": 3.18, "DD-r²SCAN": 3.21, "HISS": 3.41}, "distance_between_the_minima_u½Å": {"HSE06": 2.92, "DD-r²SCAN": 2.32, "HISS": 1.82}, "longest_move_of_an_atom_Å": {"HSE06": 0.12, "DD-r²SCAN": 0.12, "HISS": 0.12}, "part_of_each_relaxation_energy_from_ions_beyond_the_cell_eV": 0.26, "states": [{"charge": 1, "net_spin_μB": 0, "structure_in_HSE06": "One H lies between the sites, with 1 O at 0.97 Å.", "relaxation_energy_eV": {"HSE06": 1.0, "DD-r²SCAN": 0.89, "HISS": 1.18}, "phonon_energy_meV": {"HSE06": 29, "DD-r²SCAN": 33, "HISS": 51}, "Huang_Rhys_factor": {"HSE06": 28.0, "DD-r²SCAN": 22.0, "HISS": 21.0}}, {"charge": 0, "net_spin_μB": 1, "structure_in_HSE06": "One H lies between the sites, with 1 O at 0.97 Å.", "relaxation_is_a_rough_one_from_an_extended_curve_in": "HSE06, DD-r²SCAN and HISS", "relaxation_energy_eV": {"HSE06": 0.86, "DD-r²SCAN": 0.8, "HISS": 1.2}, "phonon_energy_meV": {"HSE06": 27, "DD-r²SCAN": 29, "HISS": 49}, "Huang_Rhys_factor": {"HSE06": 25.0, "DD-r²SCAN": 22.0, "HISS": 22.0}}], "electron_capture": {"reaction": "H_i(+1) + e⁻ → H_i(0)", "centre": "attractive", "energy_released_eV": {"HSE06": 0.24, "DD-r²SCAN": 0.27, "HISS": 0.75}, "barrier_rests_on_an_extended_curve_in": "HSE06, DD-r²SCAN and HISS", "barrier_on_the_curves_eV": {"DD-r²SCAN": 0.09, "HISS": 0.05}, "Marcus's_barrier_eV": {"HSE06": 0.13, "DD-r²SCAN": 0.1, "HISS": 0.04}, "absorbed_light_that_frees_the_carrier_eV": {"HSE06": 1.24, "DD-r²SCAN": 1.16, "HISS": 1.93}, "doubts_on_the_cross_section": "An attractive centre often captures much faster through its hydrogen-like states.", "direct_multiphonon_cross_section_at_300_K_cm²": {"HSE06": 4.2e-17, "DD-r²SCAN": 8.1e-17, "HISS": 2.9e-16}, "its_range_among_the_hybrids_in_decades": 0.8, "in_HSE06": {"coupling_eV_per_u½Å": 0.015, "coupling_taken_at": "H_i(0)", "Sommerfeld_factor_at_300_K": 1.1, "coefficient_at_300_K_cm³_per_s": 5.2e-10, "cross_section_cm²": {"150 K": 9e-18, "450 K": 8.7e-17}, "its_activation_energy_near_300_K_eV": 0.05}}, "hole_capture": {"reaction": "H_i(0) + h⁺ → H_i(+1)", "centre": "neutral", "energy_released_eV": {"HSE06": 3.18, "DD-r²SCAN": 3.21, "HISS": 3.41}, "Marcus's_barrier_eV": {"HSE06": 1.36, "DD-r²SCAN": 1.64, "HISS": 1.03}, "emitted_light_eV": {"HSE06": 2.18, "DD-r²SCAN": 2.31, "HISS": 2.22}, "its_width_at_0_K_eV": {"HSE06": 0.49, "DD-r²SCAN": 0.5, "HISS": 0.6}, "doubts_on_the_cross_section": "In HSE06 the capture releases over three times its relaxation energy, where one vibration gives far too little, and other routes usually take over. The coupling along the line is very weak, as it is where symmetry forbids it, so other vibrations, or a band just past the edge, may carry the capture.", "direct_multiphonon_cross_section_at_300_K_cm²": {"HSE06": "under 1e-24", "DD-r²SCAN": "under 1e-24", "HISS": "under 1e-24"}, "in_HSE06": {"coupling_eV_per_u½Å": 0.0011, "coupling_taken_at": "H_i(0)", "Sommerfeld_factor_at_300_K": 1.0}}, "agreement_between_methods": {"the_level_lies": {"in the gap's upper half": "HSE06, DD-r²SCAN and HISS"}, "the_lower_barrier_on_the_curves_is": {"the electron's": "HSE06, DD-r²SCAN and HISS"}, "the_electron's_capture_is": {"not inverted": "HSE06, DD-r²SCAN and HISS"}, "the_hole's_capture_is": {"inverted": "HSE06, DD-r²SCAN and HISS"}, "range_of_λ_among_the_hybrids_as_percent_of_its_mean": 35}, "atoms_in_HSE06": {"orbital_that_takes_the_carrier": "By Löwdin's projections at x = 0.5 and one k-point, which can make like atoms differ, it has 55% on Ti3 (mostly d) and 15% on Ti4 (mostly d), and 13% on the half of the atoms that is furthest from the defect.", "bonds_and_near_distances_that_change_most_Å_from_+1_to_0": ["O9–Ti3 1.825 → 1.989", "Ti3–O7 1.913 → 2.049", "O7–Ti5 2.046 → 1.914", "Ti4–O11 1.888 → 2.017", "Ti4–O8 1.996 → 1.876", "Ti4–O10 1.895 → 2.010"], "columns": "atom | place at x = 0, in Å from the defect's middle | move to x = 1, in Å | moments at x = 0 and 1, in μB | Bader charges likewise", "nearest_atoms": ["H1 | 0.00 0.00 0.00 | -0.01 -0.04 -0.09 | 0.00 0.00 | 0.62 0.62", "O1 | -0.62 0.75 0.00 | 0.00 -0.03 -0.06 | 0.00 0.01 | -1.30 -1.31", "O2 | 1.02 -1.83 0.00 | 0.00 0.00 0.00 | 0.00 0.00 | -1.24 -1.25", "O3 | 1.61 0.43 -1.48 | 0.00 -0.01 0.00 | 0.00 0.00 | -1.23 -1.23", "O4 | 1.61 0.43 1.48 | 0.00 -0.01 0.01 | 0.00 0.00 | -1.23 -1.25", "O5 | -1.25 -1.39 -1.48 | -0.01 -0.01 -0.01 | 0.00 0.00 | -1.23 -1.23", "O6 | -1.25 -1.39 1.48 | 0.00 0.00 0.00 | 0.00 0.00 | -1.23 -1.23", "Ti1 | -2.34 -0.50 0.00 | 0.00 -0.01 -0.01 | 0.00 0.01 | 2.43 2.42", "Ti2 | 0.23 1.96 -1.55 | 0.02 0.00 0.00 | 0.00 0.01 | 2.44 2.44", "Ti3 | 0.23 1.96 1.55 | -0.03 -0.11 -0.01 | 0.00 0.73 | 2.44 2.16", "O7 | 1.06 2.71 0.00 | 0.04 0.03 -0.07 | 0.00 0.01 | -1.23 -1.24", "O8 | -0.70 0.93 2.95 | -0.05 -0.04 0.09 | 0.00 0.01 | -1.23 -1.23", "O9 | 1.08 2.72 2.97 | 0.04 0.04 0.08 | 0.00 0.02 | -1.21 -1.23", "Ti4 | 0.17 1.83 4.50 | 0.00 0.00 -0.12 | 0.00 0.10 | 2.46 2.42", "Ti5 | 2.49 4.17 0.00 | -0.07 -0.06 0.00 | 0.00 0.01 | 2.46 2.46", "O10 | -0.71 0.92 5.91 | -0.01 -0.01 0.03 | 0.00 0.00 | -1.22 -1.23", "O11 | 1.07 2.71 5.91 | 0.01 0.01 0.03 | 0.00 0.00 | -1.22 -1.23"]}, "curves_in_HSE06": {"columns": "x | Q in u½Å | the cell's energy in eV above its own minimum, of H_i(+1) | of H_i(0). Brackets mark a point that the curve leaves out, as one charge's electrons are changing their state there or before it, and a dash one that wasn't obtained.", "points": ["-1.47 | -4.29 | 2.637 | (2.750)", "-1.13 | -3.30 | 1.434 | (1.573)", "-0.78 | -2.29 | 0.633 | (0.801)", "-0.42 | -1.22 | 0.164 | (0.362)", "0.00 | 0.00 | 0.000 | (0.221)", "0.25 | 0.73 | 0.051 | (0.243)", "0.50 | 1.46 | 0.197 | 0.157", "0.75 | 2.19 | 0.429 | 0.044", "1.00 | 2.92 | 0.743 | 0.000", "1.46 | 4.26 | 1.534 | 0.168", "1.85 | 5.41 | 2.472 | 0.623", "2.25 | 6.56 | 3.699 | 1.425", "2.64 | 7.71 | 5.267 | 2.628"]}, "host_crystal": {"primitive_cell_Å": ["0.0000 0.0000 2.9532", "4.5962 0.0000 0.0000", "0.0000 4.5962 0.0000"], "supercell_matrix": [[3, 0, 2], [-3, 2, 0], [-3, 0, 2]], "nearest_image_Å": 12.8, "means_over_directions_in_r²SCAN": {"optical_permittivity": 7.0, "static_permittivity": 562.0, "mean_longitudinal_optical_phonon_meV": 95}, "masses_of_one_band_and_valley_in_HSE06": {"electron": {"density_of_states": 0.89, "harmonic_mean": 0.84}, "hole": {"density_of_states": 2.6, "harmonic_mean": 2.6}}}, "notes_on_the_results": {"notes_with_values_in_HSE06_unless_they_name_another_method": ["In r²SCAN a carrier spread over the cell on relaxing, so there are no values."]}, "run_times": ["HSE06 relaxation and search for lower electronic states in our DFT code, 3 runs (145 atoms): 33 to 41 s each on one H100.", "HSE06 in our DFT code: both charges' relaxations, the points of both curves, and the searches for lower electronic states (145 atoms): 184 s on one H100.", "HSE06 relaxation of the perfect supercell, and band edges in the primitive cell, in our DFT code (144 atoms): 18 s on one H200.", "HSE06 electron–phonon couplings with the band edges in our DFT code (145 atoms): 109 s on one H100.", "DD-r²SCAN in our DFT code: both charges' relaxations, the points of both curves, and the searches for lower electronic states (145 atoms): 230 s on one H100.", "DD-r²SCAN relaxation of the perfect supercell, and band edges in the primitive cell, in our DFT code (144 atoms): 30 s on one H200.", "HISS in our DFT code: both charges' relaxations, the points of both curves, and the searches for lower electronic states (145 atoms): 280 s on one H100.", "HISS relaxation of the perfect supercell, and band edges in the primitive cell, in our DFT code (144 atoms): 29 s on one H100.", "r²SCAN in our DFT code: both charges' relaxations, the points of both curves, and the searches for lower electronic states (145 atoms): 1,754 s on 32 vCPUs (Intel Xeon).", "r²SCAN relaxation of the perfect supercell, and band edges in the primitive cell, in our DFT code (144 atoms): 14 s on 32 vCPUs (AMD EPYC)."]}